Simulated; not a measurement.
{"formula": "ScSiTe3", "space_group": "P-31m", "property": "point defect", "of": {"defect": "interstitial H"}, "method": {"name": "HSE06 supercell at one k-point, with the atoms held where r²SCAN+rVV10 left them after a search in PBEsol, and corrected for its size", "program": "VASP 6.6.1, with our DFT code for the band gap and the permittivities, and pydefect 0.10.1 for the correction", "known_error": "Hydrogen's levels were 0.09 eV from measured ones on average in eight semiconductors."}, "notes": ["Charges from +1 to −1 were calculated, in a supercell of 50 atoms whose images lie 10.0 Å apart. There, at one mean-value k-point, away from Γ, VASP relaxed twelve defect structures with PBEsol, and then, with r²SCAN+rVV10, the best at each charge that the defect held. A relaxation stops, often at its first step in the second functional, once it is predicted to gain under 4 meV more in the first or 8 meV in the second, and that gain is counted. One that runs out of steps may have up to 50 meV left. The size correction (after Kumagai and Oba) uses a static permittivity of 7.0 to 15.7 by axis.", "Only its likeliest places were calculated, so a lower one may have been missed. Only the nearest neighbours are listed, so longer bonds may be left out.", "The remaining notes are on the crystal's structure and ground state.", "Without spin–orbit coupling, a narrow gap in r²SCAN+rVV10 of a compound of Sb, Te, Hg or Tl can be too wide as well as too narrow.", "With spin–orbit coupling a gap in r²SCAN+rVV10 is usually too narrow, so it needn't be nearer the real one than the gap without."], "values": {"host_band_gap_eV": 1.24, "stable_charges": [1, -1], "transition_levels": [{"charges": "+1/-1", "above_valence_band_eV": 0.76, "below_conduction_band_eV": 0.48}]}, "structure": {"cell": {"a": 7.023, "c": 7.161}, "sites": [["Sc", "2c", "1/3", "2/3", 0], ["Si", "2e", 0, 0, 0.1596], ["Te", "6k", 0.3433, 0, 0.2591]], "relaxed_in": "r²SCAN+rVV10", "starting_structure": "a guess, made by putting other elements into another crystal's structure, and relaxing or resizing it with learned potentials"}, "ground_state": {"method": "r²SCAN+rVV10", "program": "our DFT code", "energy_above_hull_meV_per_atom": 0, "magnetic_order": "none"}, "notes_on_the_results": {"notes": ["VASP then ran HSE06 on two of the defect's structures and on the perfect cell, with the atoms held. Those are the states that were stable in r²SCAN or might become so, and the hybrid hasn't tested any other charge. The valence-band top is the perfect cell's highest level, moved by r²SCAN's step from its k-point to the true top, and the gap of 1.2 eV is HSE06's by our DFT code. These values leave out spin–orbit coupling, which narrows the ground state's gap by 0.24 eV.", "As the Fermi level rises through the gap, the defect's charge goes from +1 to −1. (+1/−1) lies 0.76 eV above the valence-band top and 0.48 eV below the conduction-band bottom. It takes more than one electron at once (negative U), and there the charge 0 lies 0.43 eV higher by a hydrogen-like estimate.", "Counting from the valence-band top, the study from r²SCAN+rVV10's energies, in the same gap, has (+1/−1) at 0.68 eV.", "At a charge of +1, it has 1 Te at 1.68 Å. At a charge of −1, it has 1 Si at 1.49 Å."]}, "run_times": {"this_property": ["Our DFT code, r²SCAN single point, 2 runs (10 atoms): 10 s (150 k-points) and 14 s (4×4×4 k-mesh) on 4 vCPUs.", "Our DFT code, r²SCAN single point with band energies (10 atoms, 81 k-points, bands at 66 k-points): 8 s on 16 vCPUs (AMD EPYC).", "Our DFT code, r²SCAN single point with band energies, 4 runs (10 atoms): from 11 s (4×4×4 k-mesh, bands at 4 k-points) to 22 s (81 k-points, bands at 35 k-points) on 4 vCPUs, summing to 62 s.", "Our DFT code, HSE06 single point with band energies (10 atoms, 4×4×4 k-mesh, bands at 4 k-points): 1.7 min on 16 vCPUs (AMD EPYC).", "Our DFT code, r²SCAN DFPT Γ-point phonons, permittivity and Born charges with their ground state (10 atoms, 81 k-points, further k-points of its own for the field's response): 59 s on 16 vCPUs (AMD EPYC).", "pydefect, finite-size charge corrections, 14 runs: 2 to 4 s each on 4 vCPUs (AMD EPYC), summing to 36 s.", "Its runs, timed or not, include those on the perfect crystal, and the semilocal search for the defect's structures."]}}